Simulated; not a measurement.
{"material": "AlN with Gd on 8.33% of the cation sites, as a (0001) film at +3% biaxial strain", "series": ["AlN with 4 X on cation sites, in a cell of 48 formula units, as a film at +3% strain: the element X changes", "AlN with 4 Gd on cation sites, in a cell of 48 formula units, as a film: the strain changes", "AlN with n Gd on cation sites, in a cell of 48 formula units, as a film at +3% strain: the number n changes"], "method": "Plane-wave PAW DFT in our DFT code, with static nuclei, in a neutral periodic cell of 48 formula units, Al44Gd4N48. Structures were searched with the learned potential PET-MAD, which also proposed the steps, and relaxed on r²SCAN+rVV10's forces at the k-point (¼, ¼, ¼). Values in r²SCAN, PBEsol and LDA are each relaxed again in that functional, on its own lattice, and HSE06's are single points on the r²SCAN+rVV10 structures. Energies, gaps and charges are taken on four k-points that include Γ, after a search for lower electronic states, which also tries spin in the main method, and in the others if the gap is narrow. A gap is between the last filled and the first empty level there, a defect's included. The smooth cutoff is centred at 570 eV, or 510 eV in HSE06. The film is a bulk cell with no surfaces, whose plane is held at this strain from the same composition's stress-free wurtzite phase (positive is tensile). Its height is free. The cations are in one fixed quasi-random arrangement. The 4f shell of Gd is held in the core. Coordinations are Hoppe's effective ones, with their weighted bond lengths. The layered structure is the wurtzite's own cell, relaxed with each column's mean buckling held at zero, so it needn't be a minimum. Two cells' levels are lined up by the mean electrostatic potential at their N atoms. There is no vibrational, surface or interface energy.", "known_errors": ["The checks against measurements give mean differences, for r²SCAN+rVV10 unless another method is named. Our marks were set beforehand. A value's is in brackets, and changes between compositions or stresses have to be within 50% of their size, with 80% going the right way.", "The lattice constant a, against AlScN and GaScN films: 0.8% off on 13 values (mark 1%); the changes are 31% off; 9 of 9 go the right way. This met our marks.", "The ratio c/a, against AlScN, AlBN, GaScN and ZnMgO films: 0.9% off on 20 values (mark 1.5%); the changes are 33% off; 12 of 12 go the right way. This met our marks.", "The HSE06 gap, against AlScN, AlBN, AlYN and ZnMgO films: 12% off on 13 values (mark 10%); the changes are 39% off; 7 of 8 go the right way. This missed our marks.", "The dopant's share past which rock salt is lower than wurtzite, against where it first appears in films: 33% off on 4 values (mark 25%). This missed our marks. It's 49% against 35 to 40% in AlScN, 37% against 58% in ZnMgO, and 19% against 30% in AlCrN.", "Other dopants weren't checked, nor the effects of vacancies or strain.", "VASP's r²SCAN+rVV10 differs by 1% on 7 energies (of 339 meV per formula unit on average).", "In undoped crystals, on 33 energies (of 350 meV per formula unit on average), the differences from the RPA are 3% for r²SCAN+rVV10, 5% for r²SCAN, 9% for PBEsol, 6% for LDA and 4% for HSE06.", "A doped cell's stress-free phases are searched twice, the second time harder. So a lower form may remain.", "Another quasi-random arrangement of the dopants changed 36 energies between phases by 5% on average, and 27 meV per formula unit at most."], "energy_over_the_wurtzite_phase_meV_per_formula_unit": {"layered hexagonal (held flat)": {"r²SCAN+rVV10": 225.9, "r²SCAN": 233.6, "PBEsol": 189.6, "LDA": 190.4, "HSE06": 225.2, "methods_agree_on_the_sign": "yes"}}, "lowest_of_these": {"r²SCAN+rVV10": "wurtzite", "r²SCAN": "wurtzite", "PBEsol": "wurtzite", "LDA": "wurtzite", "HSE06": "wurtzite"}, "changes": {"from": "AlN with Gd on 8.33% of the cation sites, as a (0001) film at 0% biaxial strain", "the layered hexagonal (held flat) phase's energy over the wurtzite phase's, in meV per formula unit": {"r²SCAN+rVV10": -198.9, "r²SCAN": -194.7, "PBEsol": -194.1, "LDA": -202.6, "HSE06": -195.3, "methods_agree_on_the_sign": "yes"}, "the wurtzite phase's gap, in eV": {"r²SCAN+rVV10": -0.23, "r²SCAN": -0.23, "PBEsol": -0.24, "LDA": -0.22, "HSE06": -0.27, "methods_agree_on_the_sign": "yes"}, "the wurtzite phase's last filled and first empty levels, in eV": {"HSE06": [0.05, -0.23]}}, "phases": {"wurtzite": {"search": "PET-MAD relaxed 17 starts, of which 17 kept this phase, and r²SCAN+rVV10 refined 1.", "r²SCAN+rVV10": {"a_A": 3.264, "c_A": 4.927, "c_over_a": 1.509, "mean_u": 0.3937, "least_and_most_buckling_of_a_column_A": [0.33, 0.58], "volume_per_cation_site_A3": 22.72, "by_element": {"Al": {"coordination": 4.0, "bond_A": 1.926, "bader_charge_e": 2.49}, "Gd": {"coordination": 4.3, "bond_A": 2.261, "bader_charge_e": 1.9}, "N": {"coordination": 3.8, "bond_A": 1.934, "bader_charge_e": -2.44}}, "mean_stress_in_the_plane_GPa": 11.1}, "r²SCAN": {"a_A": 3.268, "c_A": 4.936}, "PBEsol": {"a_A": 3.271, "c_A": 4.92}, "LDA": {"a_A": 3.246, "c_A": 4.879}, "gap_eV": {"r²SCAN+rVV10": 3.84, "r²SCAN": 3.86, "PBEsol": 3.15, "LDA": 3.39, "HSE06": 4.55}}, "layered hexagonal (held flat)": {"r²SCAN+rVV10": {"a_A": 3.264, "c_A": 4.39, "c_over_a": 1.345, "mean_u": 0.5, "least_and_most_buckling_of_a_column_A": [0.0, 0.0], "volume_per_cation_site_A3": 20.25, "by_element": {"Al": {"coordination": 4.0, "bond_A": 1.899, "bader_charge_e": 2.52}, "Gd": {"coordination": 4.7, "bond_A": 2.208, "bader_charge_e": 1.84}, "N": {"coordination": 3.8, "bond_A": 1.905, "bader_charge_e": -2.46}}, "mean_stress_in_the_plane_GPa": -12.1}, "r²SCAN": {"a_A": 3.268, "c_A": 4.403}, "PBEsol": {"a_A": 3.271, "c_A": 4.382}, "LDA": {"a_A": 3.246, "c_A": 4.339}, "gap_eV": {"r²SCAN+rVV10": 2.91, "r²SCAN": 2.95, "PBEsol": 2.48, "LDA": 2.43, "HSE06": 3.64}, "last_filled_and_first_empty_levels'_shifts_from_the_wurtzite_phase_eV": {"HSE06": [1.09, 0.19]}}}, "r²SCAN+rVV10_structure_of_the_wurtzite_phase": {"cell_A": [[9.791, 0.0, 0.0], [0.0, 11.306, 0.0], [0.0, 0.0, 9.853]], "fractional_positions": {"Al": "0.9984 0.0031 0.0003; 0.1642 0.2504 0.9989; 0.0010 0.1663 0.2515; 0.1535 0.4134 0.2450; 0.9927 0.9991 0.5019; 0.1590 0.2528 0.5010; 0.9996 0.1671 0.7498; 0.1607 0.4196 0.7563; 0.9977 0.5010 0.0004; 0.1635 0.7495 0.0009; 0.0036 0.6681 0.2514; 0.1555 0.9154 0.2444; 0.9921 0.4972 0.5021; 0.1573 0.7554 0.5018; 0.0009 0.6657 0.7503; 0.1620 0.9166 0.7588; 0.3318 0.0006 0.0033; 0.5011 0.2456 0.0070; 0.3290 0.1744 0.2462; 0.5106 0.4049 0.2485; 0.5076 0.2425 0.4947; 0.3312 0.1596 0.7562; 0.3309 0.5019 0.0107; 0.4935 0.7543 0.9930; 0.3274 0.6841 0.2477; 0.5039 0.9202 0.2442; 0.5070 0.7549 0.5089; 0.3250 0.6720 0.7544; 0.5010 0.9180 0.7573; 0.6697 0.0004 0.9997; 0.8348 0.2483 0.0005; 0.6717 0.1621 0.2501; 0.8369 0.4087 0.2517; 0.6759 0.9960 0.5006; 0.8337 0.2478 0.5004; 0.6687 0.1577 0.7497; 0.8403 0.4155 0.7525; 0.6705 0.4925 0.0018; 0.8425 0.7550 0.9966; 0.8403 0.9212 0.2505; 0.6813 0.4990 0.5055; 0.8358 0.7509 0.5074; 0.6738 0.6700 0.7533; 0.8363 0.9176 0.7518", "Gd": "0.3321 0.9990 0.4863; 0.4990 0.4114 0.7423; 0.3281 0.5043 0.4738; 0.6666 0.6691 0.2385", "N": "0.9992 0.0061 0.1922; 0.1624 0.2507 0.1905; 0.9985 0.1630 0.4471; 0.1348 0.4062 0.4349; 0.0002 0.0017 0.6972; 0.1675 0.2511 0.6982; 0.9999 0.1673 0.9431; 0.1651 0.4175 0.9521; 0.9946 0.5024 0.1928; 0.1619 0.7506 0.1922; 0.9979 0.6626 0.4478; 0.1360 0.9087 0.4350; 0.9996 0.4993 0.6970; 0.1618 0.7549 0.6973; 0.0013 0.6653 0.9428; 0.1636 0.9167 0.9530; 0.3297 0.0038 0.2052; 0.5028 0.2416 0.1983; 0.3299 0.1950 0.4360; 0.5293 0.4055 0.4501; 0.3289 0.9945 0.7169; 0.4993 0.2177 0.6861; 0.3326 0.1677 0.9508; 0.4966 0.4145 0.9702; 0.3323 0.5027 0.2115; 0.4768 0.7657 0.1809; 0.3331 0.7028 0.4403; 0.5296 0.9074 0.4357; 0.3087 0.5133 0.7028; 0.4995 0.7509 0.7052; 0.3294 0.6673 0.9481; 0.5014 0.9211 0.9490; 0.6717 0.9992 0.1919; 0.8368 0.2455 0.1952; 0.6727 0.1597 0.4434; 0.8350 0.4126 0.4454; 0.6701 0.9942 0.6964; 0.8320 0.2487 0.6953; 0.6675 0.1666 0.9450; 0.8361 0.4132 0.9451; 0.6729 0.4755 0.1910; 0.8595 0.7643 0.1875; 0.6693 0.6652 0.4681; 0.8350 0.9143 0.4459; 0.6918 0.5099 0.6980; 0.8384 0.7537 0.7014; 0.6686 0.6668 0.9554; 0.8350 0.9196 0.9437"}}, "run_times": ["one phase's search with PET-MAD, and its r²SCAN+rVV10 relaxations in our DFT code (96 atoms): 149 s on 4 vCPUs (AMD EPYC).", "one phase's search with PET-MAD, and its r²SCAN+rVV10 relaxations in our DFT code (96 atoms): 120 s on 8 vCPUs (AMD EPYC).", "one phase's r²SCAN+rVV10 relaxations in our DFT code as a clamped film, with starts and steps from PET-MAD (96 atoms): 118 s on 8 vCPUs (AMD EPYC).", "one route's r²SCAN+rVV10 relaxations and elastic bands in our DFT code, with starts and steps from PET-MAD (96 atoms): 828 s on 8 vCPUs (Intel Xeon).", "r²SCAN+rVV10 single points in our DFT code, with a search for lower electronic states and Bader charges (96 atoms): 577 s on 8 vCPUs (Intel Xeon).", "the phases, bands and saddle relaxed again in r²SCAN, in our DFT code, with steps from PET-MAD (96 atoms): 1,086 s on 8 vCPUs (Intel Xeon).", "r²SCAN single points in our DFT code, with a search for lower electronic states (96 atoms): 212 s on 8 vCPUs (Intel Xeon).", "the phases, bands and saddle relaxed again in PBEsol, in our DFT code, with steps from PET-MAD (96 atoms): 279 s on 8 vCPUs (AMD EPYC).", "PBEsol single points in our DFT code, with a search for lower electronic states (96 atoms): 123 s on 8 vCPUs (Intel Xeon).", "the phases, bands and saddle relaxed again in LDA, in our DFT code, with steps from PET-MAD (96 atoms): 509 s on 8 vCPUs (Intel Xeon).", "LDA single points in our DFT code, with a search for lower electronic states (96 atoms): 371 s on 8 vCPUs (Intel Xeon).", "HSE06 single points in our DFT code, with a search for lower electronic states (96 atoms): 31 s on one H100."]}